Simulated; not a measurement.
{"formula": "K3Ca2RhO6", "space_group": "C2/m", "property": "refractive index and optical absorption", "method": {"name": "r²SCAN by independent particles, moved to HSE06's gap, without excitons, local fields, phonons or spin–orbit coupling", "program": "dft", "known_error": "We have no test on magnets, and in our tests on 54 other crystals with direct gaps over 1.2 eV, it missed the refractive index measured below the gap by 3% on average."}, "notes": ["The onsets share the error of HSE06's gap. In our one test on a magnet of a 4d or 5d metal HSE06's gap was about 2 eV wider than the measured one, and in 44 magnetic insulators of 3d metals it missed by 0.7 eV on average.", "The remaining notes are on the crystal's structure and ground state.", "r²SCAN can choose the wrong magnetic order, or give one to a crystal that really has none."], "caution": "Some of these results are doubtful; see the notes after them.", "structure": {"cell": {"a": 5.758, "b": 10.049, "c": 6.355, "beta": 107.54}, "sites": [["K", "2a", 0, 0, 0], ["K", "4g", 0, 0.3312, 0], ["Ca", "4h", 0, 0.1686, 0.5], ["Rh", "2d", 0, 0.5, 0.5], ["O", "4i", 0.2795, 0, 0.6815], ["O", "8j", 0.2101, 0.3528, 0.6877]], "relaxed_in": "r²SCAN", "starting_structure": "a calculated one from the Alexandria database"}, "values": {"refractive_index_at_long_wavelengths": 2.26, "electronic_permittivity": 5.14, "refractive_index_at_589_nm": 1.26, "refractive_index_at_589_nm_by_polarisation": {"along b": 0.0, "along a": 1.51, "perpendicular to the ab plane": 2.28}, "birefringence_at_long_wavelengths": 0.403, "birefringence_at_589_nm": 2.283, "abbe_number": null, "onset_of_direct_absorption_at_1_per_μm_eV": 1.72, "onset_above_band_gap_eV": 0.03, "onset_of_direct_absorption_at_10_per_μm_eV": 1.73, "direct_absorption_at_589_nm_per_μm": 0.011, "efficiency_of_an_ideal_solar_cell_0.5_μm_thick_by_direct_absorption_percent": 20.8}, "ground_state": {"method": "r²SCAN", "program": "dft", "energy_above_hull_meV_per_atom": 5, "magnetic_order": "antiferromagnetic"}, "notes_on_the_results": {"notes": ["Every transition is moved up by 1.40 eV, which makes the least direct gap 1.72 eV, as in HSE06. The band gap in HSE06 is 1.69 eV, and without phonons nothing is absorbed between the two.", "The transition across r²SCAN's least direct gap is weak: its Kane energy 2|p|²/m is 0.04 eV, as a mean over polarisations. No transition at that point up to 3.0 eV higher has a mean Kane energy of 1 eV. But absorption is strong just above that gap, so the transition across the least direct gap doesn't describe the edge.", "Some polarisation reaches 1 per μm at 1.72 eV, and each has done so by 2.59 eV. But they don't all reach it at once until 2.81 eV.", "Up to 9 eV, the mean ε₂, smoothed by 0.1 eV, has 5 peaks, of which the lowest in energy and the most prominent are 8.6 at 1.8 eV, 4.5 at 3.4 eV, 5.3 at 5.8 eV and 8.1 at 7.3 eV.", "Light of 589 nm lies above the direct gap, so the index there is the real part of a complex one, which we haven't tested and which can change fast with the wavelength. The mean index rises by 0.3306 from 656 to 486 nm, for an Abbe number of 0.8, which doesn't count, since the crystal absorbs at or near those wavelengths.", "The mean indices, the absorption, its onsets and the efficiency are from n and k averaged over the three principal polarisations, whose permittivities are the eigenvalues of the complex tensor. The electronic permittivity is the mean of those eigenvalues in the static limit, and so needn't be the mean index squared. At 589 nm the three polarisations have indices of 0.00, 1.51 and 2.28, and coefficients 4πk/λ of 9.3, 0.01 and 0.02 per μm. The onsets that are given for single polarisations are for linear ones, which needn't be these. Where the polarisations differ much, a real film or powder can be far from their mean, depending on its grains' size and orientation. For the first polarisation, ε₁ is negative, with next to no ε₂, so no transition absorbs that light and it is reflected. The index, which is the real part of a complex one, is then nearly zero. The coefficient only says how fast the light dies away inside the crystal, and counts as zero in the mean. Strong transitions at lower photon energies push at least one polarisation's ε₁ near or below zero there. Local fields and those transitions' lifetimes would move and weaken that resonance, so the values at this wavelength are only rough.", "Sunlight (AM1.5G) offers 22.7 mA/cm² above the band gap of 1.69 eV, of which a film 500 nm thick on a mirror, with no reflection at its front, absorbs 16.3. With only the radiative loss of a perfect absorber with that gap, a film's efficiency would be 20.8%. That is as uncertain as the absorption near the edge.", "At photon energies where a polarisation has a negative ε₁ and an ε₂ under 0.05, it reflects light and hardly absorbs it, so its k counts as zero in the absorption, the onsets and the efficiency. That holds for a uniform film, and for these smeared lines, which have no far tails. Lines with tails could absorb much of that light, and so could a film of very fine grains, unless all three ε₁ are negative. Counting that k would raise the efficiency from 20.8 to 22.7%.", "The shift exceeds the gap that it corrects, so the strength of the absorption near the edge is uncertain. Where that absorption is strong, the index is uncertain too, even at long wavelengths. In a magnet one shift for all transitions is crude, and those within an ion's own shell, which colour many such crystals, are missing.", "HSE06 can hold up moments and open a false gap in a compound of a 4d or 5d metal that is really a metal, as many ruthenates and molybdates are.", "The remaining notes are on the crystal's structure and ground state.", "Without a U, the gap in r²SCAN of a compound with moments on an open d shell can be several times too narrow.", "The ground state leaves out spin–orbit coupling, which is strong on Rh, and can change or remove the moments, and with them the order and any gap."]}, "run_times": {"this_property": ["HSE06 single point with band energies (24 atoms, 24 k-points, bands at 9 k-points, spin-polarised): 1.8 min on 16 vCPUs (Intel Xeon).", "r²SCAN single point with independent-particle optics (24 atoms, 120 k-points, 204 bands, k·p interpolation between the k-points, spin-polarised): 2.7 min on 16 vCPUs (Intel Xeon).", "r²SCAN single point with independent-particle optics (24 atoms, 120 k-points, 1 k-point for the optics, 58 empty bands, spin-polarised): 82 s on 16 vCPUs (Intel Xeon).", "Together these used 95 vCPU-minutes."]}}